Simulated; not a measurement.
{"formula": "HgZn3S4", "space_group": "Pmn2_1", "property": "Seebeck coefficient against doping and temperature", "of": {"carriers": "electrons"}, "method": {"name": "Boltzmann equation at a constant relaxation time, on HSE06's bands with spin–orbit coupling, as our own script fitted them to its levels and r²SCAN's", "program": "The DFT code and BoltzTraP2 26.3.1"}, "notes": ["BoltzTraP2 interpolated the bands from 104 k-points that symmetry leaves distinct, and misses further points near the edges by about 2 meV.", "Each mass is that of one parabolic band with as many electrons and the same conductivity or Seebeck coefficient.", "The values without an axis are for grains of all orientations side by side.", "While one sign of carrier conducts, the coefficient depends on how the relaxation time changes with energy, and not on its length. The second set of values has scattering in proportion to the density of states, which in doped crystals missed measurements by more, nearly always falling short, and sometimes had the wrong sign.", "The highest power factor is sought among the dopings of 10¹⁷ to 10²¹ per cm³ that give the coefficient the carriers' own sign, and leave the Fermi level within 0.5 eV of the gap.", "Doping only moves the Fermi level in the static crystal's bands, which is crude at 10²¹ per cm³. Phonon drag and polarons are left out, and whether the crystal can be so doped or so heated isn't calculated.", "The remaining notes are on the crystal's structure and ground state.", "The gap in r²SCAN is typically 20 to 30% too narrow, by our tests."], "caution": "Some of these results are doubtful; see the notes after them.", "values": {"net_doping_per_cm3": [1e+18, 1e+19, 1e+20, 1e+21], "seebeck_coefficient_microvolt_per_K": {"300 K": [-282, -113, -29, null], "600 K": [-372, -186, -59, null], "900 K": [-428, -236, -86, null]}, "seebeck_coefficient_with_scattering_by_density_of_states_microvolt_per_K": {"300 K": [-232, -76, -10, null], "600 K": [-318, -137, -23, null], "900 K": [-370, -180, -38, null]}, "seebeck_coefficient_by_axis_microvolt_per_K": {"a": {"300 K": [-282, -113, -30, null], "600 K": [-373, -186, -60, null], "900 K": [-428, -237, -88, null]}, "b": {"300 K": [-281, -112, -28, null], "600 K": [-371, -185, -57, null], "900 K": [-426, -234, -83, null]}, "c": {"300 K": [-282, -113, -30, null], "600 K": [-373, -186, -59, null], "900 K": [-428, -237, -87, null]}}, "conductivity_over_relaxation_time_1e18_per_ohm_m_s": {"300 K": [0.14, 1.4, 11, null], "600 K": [0.13, 1.3, 10, null], "900 K": [0.13, 1.2, 10, null]}, "conductivity_over_relaxation_time_by_axis_1e18_per_ohm_m_s": {"a": {"300 K": [0.14, 1.4, 11, null], "600 K": [0.13, 1.3, 11, null], "900 K": [0.12, 1.2, 10, null]}, "b": {"300 K": [0.13, 1.2, 9.4, null], "600 K": [0.12, 1.2, 9.2, null], "900 K": [0.11, 1.1, 8.9, null]}, "c": {"300 K": [0.16, 1.5, 12, null], "600 K": [0.15, 1.4, 12, null], "900 K": [0.14, 1.4, 11, null]}}, "fermi_level_above_the_conduction_band_bottom_eV": {"300 K": [-0.01, 0.08, 0.35, null], "600 K": [-0.09, 0.05, 0.34, null], "900 K": [-0.19, 0.01, 0.33, null]}, "conductivity_mass_in_electron_masses": {"300 K": [0.2, 0.21, 0.26, null], "600 K": [0.21, 0.22, 0.27, null], "900 K": [0.22, 0.23, 0.28, null]}, "seebeck_mass_in_electron_masses": {"300 K": [0.19, 0.19, 0.21, null], "600 K": [0.19, 0.2, 0.21, null], "900 K": [0.2, 0.2, 0.22, null]}, "highest_power_factor_over_relaxation_time_1e10_W_per_m_K2_s": {"300 K": 1.8, "600 K": 4.8, "900 K": 8.4}, "doping_at_that_power_factor_per_cm3": {"300 K": 7e+18, "600 K": 2e+19, "900 K": 4e+19}, "seebeck_coefficient_at_that_power_factor_microvolt_per_K": {"300 K": -134, "600 K": -138, "900 K": -139}, "gap_of_these_bands_eV": 2.4}, "structure": {"cell": {"a": 7.788, "b": 6.739, "c": 6.4}, "sites": [["Hg", "2a", 0, 0.1646, 0], ["Zn", "2a", 0, 0.8254, 0.495], ["Zn", "4b", 0.2494, 0.3358, 0.4933], ["S", "2a", 0, 0.1605, 0.3981], ["S", "2a", 0, 0.8086, 0.86], ["S", "4b", 0.2352, 0.657, 0.3584]], "relaxed_in": "r²SCAN", "starting_structure": "a calculated one from the Alexandria database"}, "ground_state": {"method": "r²SCAN", "program": "dft", "energy_above_hull_meV_per_atom": 16, "magnetic_order": "none"}, "notes_on_the_results": {"notes": ["The bands are r²SCAN's, corrected by a fit to HSE06's own levels at 38 k-points. Near the edges the fit misses a point that is left out of it by about 3 meV, on average.", "The bands have a gap of 2.40 eV, against a gap of 1.75 eV in r²SCAN with spin–orbit coupling.", "Within 0.3 eV of their bottom, the conduction bands have minima at Γ (one valley).", "A null Seebeck coefficient at one doping is where the Fermi level would lie over 0.5 eV beyond the gap, which wasn't calculated."], "on_the_method": {"known_error": "In our only tests with gaps over 1 eV in r²SCAN, on three oxides and TiCoSb, whose gaps reach 2.2 eV, it fell short of all 14 measured coefficients, typically by a third."}}, "run_times": {"this_property": ["r²SCAN+SOC single point with band energies, 5 runs (16 atoms, 36 k-points): from 26 s (bands at 30 k-points) to 65 s (bands at 69 k-points) on 16 vCPUs (AMD EPYC), summing to 3.3 min.", "Gaussian-process model of a hybrid's correction to the bands, 3 runs: 1 to 2 s each on 4 vCPUs (AMD EPYC), summing to 5 s.", "HSE06+SOC single point with band energies, 5 runs (16 atoms, 3×3×3 k-mesh, bands at 6 k-points, light settings): 3.2 to 3.5 min each on 32 vCPUs (AMD EPYC), summing to 17 min.", "BoltzTraP2, band interpolation and Boltzmann transport (16 atoms, 16 bands, 104 irreducible k-points): 10 s on 4 vCPUs (AMD EPYC).", "BoltzTraP2, band interpolation and search for valleys (16 atoms, 16 bands, 104 irreducible k-points): 7 s on 4 vCPUs (AMD EPYC).", "Together these used 9.7 vCPU-hours."]}}